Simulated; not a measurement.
{"material": "Nb₃Te on AlSb(001)", "family": "metallic compounds on III–V and II–VI semiconductors", "design": {"semiconductor": "AlSb", "face": "(001)", "contact": "Nb3Te"}, "name": "Nb₃Te on AlSb(001)", "semiconductor": "AlSb", "semiconductor_face": "(001)", "contact": "Nb3Te", "contact_structure": "relaxed from COD 1523365", "contact_space_group": "Pm-3n", "spin": "none, so any magnetic order is left out", "terminating_element": null, "segregated_element": null, "method": "Periodic cells of alternating semiconductor and contact, each with two interfaces and its own orientation of the contact, which takes the strain. The learned potential PET-MAD chose each cell's endings and arrangement. Our DFT code then relaxed all but the semiconductor's middle in r²SCAN (PAW, 480 eV). A barrier joins r²SCAN's Fermi level to the bulk's HSE06 band edges through the electrostatic potential in that middle, with spin–orbit coupling in the valence edge. It and the interface energy are means of the cell's two interfaces. The interface energy is against the bulk semiconductor and the strained contact, whose strain energy is the learned potential's, at the chemical potentials given, which are in the middle of any range that is left free, and against the pure element for any added atoms. That with no reservoir has each cell at the potentials that favour it least, of those that the two crystals allow. A relaxation has settled once its forces are under 0.12 eV/Å and the next step promises under 0.03 eV, or once they are under 0.35 eV/Å and two steps have gained under 0.03 eV.", "check_against_measurements": {"summary": "This method failed its comparison with measurements on such contacts. Against 47 published barriers of cleanly laid contacts on III–V crystals, nearly all pure metals and two on an antimony-covered face, it was 0.30 eV off (root mean square), and 0.19 eV too low on average. The difference between two contacts on one crystal was 0.22 eV off, which is worse than the 0.17 eV of predicting none, though the difference between two semiconductors under one metal did beat that. These compounds, the ordered alloys and interface energies are unchecked. So these values are this method's, and aren't known to be a real contact's.", "properties": {}}, "notes": ["with one cell, the barrier is that of the arrangement found, and another search could give a different one", "every interface is clean and at 0 K; the search lets the outer 3 to 4 Å of each crystal mix, which for a reactive metal can take up most or all of the contact, as that may be only 11 Å thick", "the search is short and can miss the lowest arrangement, and the barriers have no image lowering or band bending", "the k-mesh is shifted to leave out the zone's centre, so states at a band's very edge aren't sampled; a negative barrier means that the Fermi level lies in the band, and its size is rough", "VASP supplied the band edges' small steps from the k-mesh to the true extrema, and the spin–orbit shift"], "electron_barrier_eV": 1.2, "hole_barrier_eV": 0.37, "hse06_band_gap_eV": 1.57, "interface_energy_J_per_m2": 0.41, "interface_energy_with_no_reservoir_J_per_m2": 0.72, "values_are": "means over the cells", "cells_without_a_result": 0, "barrier_standard_error_eV": 0.14, "barrier_standard_error_is": "from the 0.14 eV by which such a contact's cells usually scatter", "chemical_potentials_against_the_elements_eV": {"Al": -0.27, "Sb": -0.27, "Nb": -0.15, "Te": -0.46}, "cells": [{"contact_face": "(110)", "contact_strains_percent": [1.6, -4.2], "area_angstrom2": 114.6, "formula": "Al48Nb54Sb51Te26", "electron_barrier_eV": 1.2, "hole_barrier_eV": 0.37, "interface_energy_J_per_m2": 0.41, "rough_electron_barriers_at_the_semiconductors_upper_and_lower_faces_from_the_field_in_its_middle_eV": [1.26, 1.14], "k_mesh": [4, 2, 1], "largest_force_eV_per_angstrom": 0.078, "relaxation_settled": true, "thickest_mixed_layer_angstrom": 0.5, "contact_atoms": 80, "contact_atoms_over_3.6_angstrom_from_the_semiconductors": 60, "structure_from_the_learned_potential": {"lattice_angstrom": [[8.74, 0.0, 0.0], [0.0, 13.11, 0.0], [3.135, -2.073, 40.554]], "species": ["Nb", "Nb", "Nb", "Nb", "Nb", "Nb", "Nb", "Nb", "Nb", "Nb", "Nb", "Nb", "Nb", "Nb", "Nb", "Nb", "Nb", "Nb", "Te", "Te", "Te", "Te", "Te", "Te", "Te", "Sb", "Sb", "Sb", "Sb", "Al", "Al", "Al", "Al", "Al", "Al", "Sb", "Sb", "Sb", "Sb", "Sb", "Sb", "Al", "Al", "Al", "Al", "Al", "Al", "Sb", "Sb", "Sb", "Sb", "Sb", "Sb", "Al", "Al", "Al", "Al", "Al", "Al", "Sb", "Sb", "Sb", "Sb", "Sb", "Sb", "Al", "Al", "Al", "Al", "Al", "Al", "Sb", "Sb", "Sb", "Sb", "Sb", "Sb", "Al", "Al", "Al", "Al", "Al", "Al", "Sb", "Sb", "Sb", "Sb", "Sb", "Sb", "Al", "Al", "Al", "Al", "Al", "Al", "Sb", "Sb", "Sb", "Sb", "Sb", "Sb", "Al", "Al", "Al", "Al", "Al", "Al", "Sb", "Sb", "Sb", "Sb", "Sb", "Sb", "Al", "Al", "Al", "Al", "Al", "Al", "Te", "Sb", "Sb", "Sb", "Sb", "Sb", "Te", "Te", "Te", "Te", "Te", "Te", "Nb", "Nb", "Nb", "Nb", "Nb", "Nb", "Nb", "Nb", "Nb", "Nb", "Nb", "Nb", "Nb", "Nb", "Nb", "Nb", "Nb", "Nb", "Te", "Te", "Te", "Te", "Te", "Te", "Nb", "Nb", "Nb", "Nb", "Nb", "Nb", "Nb", "Nb", "Nb", "Nb", "Nb", "Nb", "Nb", "Nb", "Nb", "Nb", "Nb", "Nb", "Te", "Te", "Te", "Te", "Te", "Te"], "cartesian_positions_angstrom": [[4.152, 9.165, -18.247], [7.103, 4.821, -18.233], [1.183, 3.711, -18.233], [1.272, 0.46, -18.196], [6.994, 8.068, -18.198], [4.084, 12.453, -18.19], [4.153, 4.256, -17.516], [7.029, 12.992, -17.426], [2.69, 6.463, -17.442], [1.197, 8.629, -17.418], [5.58, 2.043, -17.401], [8.492, 10.822, -17.391], [5.609, 10.348, -16.448], [2.836, 1.672, -16.358], [5.463, 6.816, -16.349], [2.531, 11.215, -16.268], [8.498, 2.554, -16.248], [8.561, 6.051, -16.25], [2.048, 4.36, -15.591], [6.292, 4.179, -15.588], [0.411, 13.025, -15.501], [3.381, 8.578, -15.494], [7.744, 8.707, -15.458], [4.888, 12.955, -15.434], [1.575, 10.733, -13.504], [8.653, 5.833, -13.18], [8.643, 2.894, -13.153], [4.355, 5.847, -13.156], [4.221, 2.876, -13.107], [2.145, 6.41, -11.681], [6.443, 2.38, -11.651], [6.501, 6.323, -11.612], [2.079, 2.388, -11.575], [2.998, 10.929, -11.396], [5.538, 10.926, -10.975], [6.592, 8.634, -10.167], [6.577, 0.107, -10.154], [2.226, 8.655, -10.142], [2.22, 0.096, -10.139], [2.123, 4.426, -9.883], [6.532, 4.346, -9.85], [0.033, -0.006, -8.586], [0.036, 8.747, -8.588], [4.391, 8.668, -8.553], [4.379, 0.076, -8.543], [4.322, 4.377, -8.402], [8.712, 4.378, -8.358], [4.37, 2.181, -6.908], [4.374, 6.57, -6.907], [4.377, 10.925, -7.034], [0.002, 2.132, -6.94], [-0.005, 6.617, -6.935], [0.0, 10.925, -7.01], [6.555, 10.925, -5.408], [6.555, 2.185, -5.408], [6.555, 6.555, -5.408], [2.185, 10.925, -5.408], [2.185, 2.185, -5.408], [2.185, 6.555, -5.408], [6.555, 0.0, -3.863], [6.555, 4.37, -3.863], [6.555, 8.74, -3.863], [2.185, 0.0, -3.863], [2.185, 4.37, -3.863], [2.185, 8.74, -3.863], [0.0, 8.74, -2.318], [0.0, 13.11, -2.318], [0.0, 4.37, -2.318], [4.37, 8.74, -2.318], [4.37, 13.11, -2.318], [4.37, 4.37, -2.318], [0.0, 10.925, -0.772], [0.0, 2.185, -0.772], [0.0, 6.555, -0.772], [4.37, 10.925, -0.772], [4.37, 2.185, -0.772], [4.37, 6.555, -0.772], [2.185, 6.555, 0.772], [2.185, 10.925, 0.772], [2.185, 2.185, 0.772], [6.555, 6.555, 0.772], [6.555, 10.925, 0.772], [6.555, 2.185, 0.772], [2.185, 8.74, 2.318], [2.185, 0.0, 2.318], [2.185, 4.37, 2.318], [6.555, 8.74, 2.318], [6.555, 0.0, 2.318], [6.555, 4.37, 2.318], [4.37, 4.37, 3.863], [4.37, 8.74, 3.863], [4.37, 13.11, 3.863], [0.0, 4.37, 3.863], [0.0, 8.74, 3.863], [0.0, 13.11, 3.863], [4.37, 6.555, 5.408], [4.37, 10.925, 5.408], [4.37, 2.185, 5.408], [0.0, 6.555, 5.408], [0.0, 10.925, 5.408], [0.0, 2.185, 5.408], [6.575, 2.223, 6.931], [6.563, 6.464, 6.964], [6.578, 10.959, 6.976], [2.16, 2.144, 6.979], [2.176, 6.642, 6.962], [2.164, 10.88, 6.934], [2.169, 4.412, 8.406], [6.574, 8.695, 8.407], [6.626, 0.095, 8.511], [2.105, 13.008, 8.515], [6.647, 4.3, 8.596], [2.092, 8.8, 8.601], [4.366, 13.104, 9.918], [4.331, 4.34, 9.948], [4.408, 8.751, 9.95], [0.143, 4.412, 10.177], [8.593, 8.693, 10.185], [8.732, 13.107, 10.248], [4.425, 6.543, 11.311], [3.918, 2.098, 11.505], [4.811, 10.998, 11.506], [7.737, 10.864, 11.626], [0.992, 2.242, 11.624], [0.012, 6.552, 11.861], [2.145, 12.954, 13.862], [6.569, 0.154, 13.86], [7.786, 4.15, 13.864], [0.93, 8.966, 13.872], [3.572, 4.504, 13.935], [5.141, 8.612, 13.946], [4.342, 1.824, 14.582], [4.368, 11.287, 14.587], [7.321, 6.887, 14.619], [1.403, 6.232, 14.622], [7.436, 10.585, 14.643], [1.276, 2.524, 14.639], [4.354, 6.556, 15.81], [7.227, 2.161, 15.816], [8.727, -0.001, 15.808], [1.486, 10.951, 15.828], [5.761, 4.359, 15.83], [2.952, 8.755, 15.84], [8.701, 8.212, 16.536], [0.01, 4.911, 16.529], [5.774, 12.559, 16.545], [2.934, 0.557, 16.546], [2.818, 3.806, 16.579], [5.89, 9.317, 16.589], [2.131, 6.549, 17.556], [5.025, 2.174, 17.569], [7.986, 10.938, 17.582], [6.577, 6.573, 17.554], [0.726, 2.181, 17.571], [3.683, 10.942, 17.586], [4.368, 8.213, 18.519], [7.259, 3.843, 18.496], [1.457, 12.587, 18.524], [4.335, 4.902, 18.51], [7.255, 0.53, 18.508], [1.45, 9.273, 18.512], [1.438, 4.369, 19.424], [4.353, 0.002, 19.442], [7.272, 8.745, 19.439], [2.891, 2.184, 19.481], [5.819, 10.928, 19.495], [8.724, 6.559, 19.477], [2.887, 7.09, 20.408], [5.803, 2.724, 20.382], [8.722, 11.456, 20.419], [5.804, 6.022, 20.387], [8.734, 1.648, 20.393], [2.905, 10.396, 20.414], [8.026, 4.376, 21.311], [2.193, 0.004, 21.362], [5.097, 8.752, 21.356], [3.598, 4.376, 21.345], [6.521, -0.003, 21.326], [0.691, 8.744, 21.33]]}, "structure_relaxed_in_r2scan": {"lattice_angstrom": [[8.74, 0.0, 0.0], [0.0, 13.11, 0.0], [3.128, -2.077, 40.535]], "species": ["Nb", "Nb", "Nb", "Nb", "Nb", "Nb", "Nb", "Nb", "Nb", "Nb", "Nb", "Nb", "Nb", "Nb", "Nb", "Nb", "Nb", "Nb", "Te", "Te", "Te", "Te", "Te", "Te", "Te", "Sb", "Sb", "Sb", "Sb", "Al", "Al", "Al", "Al", "Al", "Al", "Sb", "Sb", "Sb", "Sb", "Sb", "Sb", "Al", "Al", "Al", "Al", "Al", "Al", "Sb", "Sb", "Sb", "Sb", "Sb", "Sb", "Al", "Al", "Al", "Al", "Al", "Al", "Sb", "Sb", "Sb", "Sb", "Sb", "Sb", "Al", "Al", "Al", "Al", "Al", "Al", "Sb", "Sb", "Sb", "Sb", "Sb", "Sb", "Al", "Al", "Al", "Al", "Al", "Al", "Sb", "Sb", "Sb", "Sb", "Sb", "Sb", "Al", "Al", "Al", "Al", "Al", "Al", "Sb", "Sb", "Sb", "Sb", "Sb", "Sb", "Al", "Al", "Al", "Al", "Al", "Al", "Sb", "Sb", "Sb", "Sb", "Sb", "Sb", "Al", "Al", "Al", "Al", "Al", "Al", "Te", "Sb", "Sb", "Sb", "Sb", "Sb", "Te", "Te", "Te", "Te", "Te", "Te", "Nb", "Nb", "Nb", "Nb", "Nb", "Nb", "Nb", "Nb", "Nb", "Nb", "Nb", "Nb", "Nb", "Nb", "Nb", "Nb", "Nb", "Nb", "Te", "Te", "Te", "Te", "Te", "Te", "Nb", "Nb", "Nb", "Nb", "Nb", "Nb", "Nb", "Nb", "Nb", "Nb", "Nb", "Nb", "Nb", "Nb", "Nb", "Nb", "Nb", "Nb", "Te", "Te", "Te", "Te", "Te", "Te"], "cartesian_positions_angstrom": [[4.149, 9.18, -18.232], [7.106, 4.839, -18.248], [1.183, 3.709, -18.245], [1.279, 0.464, -18.201], [7.016, 8.057, -18.199], [4.093, 12.462, -18.19], [4.157, 4.262, -17.502], [7.046, 12.997, -17.412], [2.672, 6.473, -17.425], [1.194, 8.634, -17.426], [5.599, 2.051, -17.388], [8.506, 10.832, -17.369], [5.611, 10.354, -16.416], [2.873, 1.698, -16.288], [5.404, 6.826, -16.291], [2.529, 11.2, -16.245], [8.469, 2.568, -16.219], [8.606, 6.039, -16.226], [2.029, 4.327, -15.613], [6.305, 4.229, -15.612], [0.476, 13.057, -15.512], [3.36, 8.601, -15.486], [7.732, 8.681, -15.457], [4.905, 12.962, -15.437], [1.517, 10.673, -13.502], [8.652, 5.814, -13.16], [8.637, 2.887, -13.138], [4.357, 5.858, -13.194], [4.202, 2.862, -13.162], [2.154, 6.421, -11.682], [6.415, 2.365, -11.66], [6.483, 6.333, -11.612], [2.094, 2.374, -11.576], [2.969, 10.923, -11.427], [5.545, 10.918, -11.088], [6.58, 8.641, -10.17], [6.573, 0.086, -10.174], [2.225, 8.663, -10.132], [2.217, 0.077, -10.141], [2.127, 4.426, -9.902], [6.523, 4.338, -9.873], [0.028, -0.004, -8.586], [0.03, 8.742, -8.581], [4.384, 8.656, -8.538], [4.377, 0.08, -8.544], [4.323, 4.372, -8.412], [8.712, 4.377, -8.378], [4.371, 2.179, -6.915], [4.375, 6.559, -6.91], [4.373, 10.925, -7.028], [0.0, 2.136, -6.948], [-0.008, 6.609, -6.941], [-0.002, 10.926, -7.008], [6.555, 10.925, -5.408], [6.555, 2.185, -5.408], [6.555, 6.555, -5.408], [2.185, 10.925, -5.408], [2.185, 2.185, -5.408], [2.185, 6.555, -5.408], [6.555, 0.0, -3.863], [6.555, 4.37, -3.863], [6.555, 8.74, -3.863], [2.185, 0.0, -3.863], [2.185, 4.37, -3.863], [2.185, 8.74, -3.863], [0.0, 8.74, -2.318], [0.0, 13.11, -2.318], [0.0, 4.37, -2.318], [4.37, 8.74, -2.318], [4.37, 13.11, -2.318], [4.37, 4.37, -2.318], [0.0, 10.925, -0.772], [0.0, 2.185, -0.772], [0.0, 6.555, -0.772], [4.37, 10.925, -0.772], [4.37, 2.185, -0.772], [4.37, 6.555, -0.772], [2.185, 6.555, 0.772], [2.185, 10.925, 0.772], [2.185, 2.185, 0.772], [6.555, 6.555, 0.772], [6.555, 10.925, 0.772], [6.555, 2.185, 0.772], [2.185, 8.74, 2.318], [2.185, 0.0, 2.318], [2.185, 4.37, 2.318], [6.555, 8.74, 2.318], [6.555, 0.0, 2.318], [6.555, 4.37, 2.318], [4.37, 4.37, 3.863], [4.37, 8.74, 3.863], [4.37, 13.11, 3.863], [0.0, 4.37, 3.863], [0.0, 8.74, 3.863], [0.0, 13.11, 3.863], [4.37, 6.555, 5.408], [4.37, 10.925, 5.408], [4.37, 2.185, 5.408], [0.0, 6.555, 5.408], [0.0, 10.925, 5.408], [0.0, 2.185, 5.408], [6.576, 2.223, 6.936], [6.563, 6.481, 6.964], [6.581, 10.95, 6.972], [2.159, 2.158, 6.973], [2.177, 6.627, 6.963], [2.165, 10.88, 6.939], [2.161, 4.408, 8.425], [6.578, 8.701, 8.425], [6.632, 0.084, 8.504], [2.1, 13.021, 8.504], [6.646, 4.31, 8.589], [2.091, 8.791, 8.597], [4.365, 13.106, 9.903], [4.338, 4.36, 9.943], [4.402, 8.738, 9.949], [0.128, 4.416, 10.186], [8.606, 8.692, 10.193], [8.734, 13.108, 10.24], [4.431, 6.545, 11.337], [3.9, 2.103, 11.486], [4.823, 10.999, 11.488], [7.747, 10.866, 11.625], [0.976, 2.243, 11.618], [0.022, 6.554, 11.871], [2.151, 12.997, 13.887], [6.55, 0.111, 13.887], [7.813, 4.188, 13.894], [0.895, 8.931, 13.904], [3.559, 4.468, 13.949], [5.146, 8.654, 13.966], [4.373, 1.817, 14.54], [4.327, 11.301, 14.544], [7.308, 6.943, 14.575], [1.412, 6.184, 14.589], [7.446, 10.569, 14.628], [1.261, 2.543, 14.616], [4.35, 6.559, 15.799], [7.228, 2.159, 15.807], [8.721, 0.0, 15.805], [1.476, 10.956, 15.818], [5.755, 4.356, 15.817], [2.95, 8.762, 15.834], [8.698, 8.196, 16.548], [0.007, 4.924, 16.541], [5.765, 12.545, 16.554], [2.938, 0.558, 16.556], [2.821, 3.808, 16.6], [5.882, 9.313, 16.617], [2.137, 6.547, 17.556], [5.033, 2.177, 17.575], [7.99, 10.933, 17.592], [6.565, 6.574, 17.55], [0.721, 2.186, 17.574], [3.666, 10.938, 17.597], [4.363, 8.21, 18.528], [7.258, 3.854, 18.503], [1.45, 12.593, 18.528], [4.336, 4.904, 18.512], [7.254, 0.527, 18.51], [1.441, 9.256, 18.517], [1.432, 4.373, 19.434], [4.351, 0.005, 19.454], [7.269, 8.749, 19.459], [2.892, 2.186, 19.463], [5.818, 10.926, 19.48], [8.72, 6.558, 19.456], [2.868, 7.083, 20.382], [5.805, 2.715, 20.366], [8.719, 11.443, 20.404], [5.808, 6.037, 20.359], [8.731, 1.656, 20.37], [2.904, 10.397, 20.399], [8.015, 4.387, 21.312], [2.184, 0.003, 21.349], [5.086, 8.755, 21.34], [3.607, 4.377, 21.316], [6.529, -0.008, 21.321], [0.698, 8.729, 21.339]]}}], "notes_on_the_results": {"notes": ["the search could add or remove atoms at the chemical potentials given, as if from a reservoir, and the interface energy includes what that gained; had the two crystals been their only source, with pure elements left over, the same cells would give 0.72 J/m², or less if those elements reacted in turn"]}, "run_times": ["structure search with the learned potential PET-MAD (179 atoms): 1,012 s on 16 vCPUs (AMD EPYC).", "r²SCAN relaxation in our DFT code (179 atoms): 144 s on 60 vCPUs (AMD EPYC).", "r²SCAN single point in our DFT code (179 atoms): 359 s on 60 vCPUs (AMD EPYC)."]}